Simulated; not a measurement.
{"formula": "AuCl", "space_group": "I4_1/amd", "property": "infrared spectrum", "method": {"name": "r²SCAN+rVV10, from the harmonic vibrations at Γ and the Born charges, with the response to a field in r²SCAN", "program": "dft", "known_error": "In our tests of r²SCAN on 200 measured infrared and Raman lines of 41 crystals, half of the frequencies were within 1.6% and nine in ten within 7%, soft ones worst, but no intensity was compared with a measurement."}, "notes": ["Only a few kinds of bond are examined in naming a mode's motion, so it may also stretch others.", "The lines are at their harmonic, transverse frequencies. Stability away from Γ wasn't calculated. Intensities are areas, averaged over directions and for a mole of the formula as it's written. A relative one has the largest as 100, and is null where symmetry forbids the line. Brackets give the direction of the field that is absorbed. Only the main shares of the kinetic energy are given.", "The values leave out spin–orbit coupling.", "The remaining notes are on the crystal's structure and ground state.", "In our tests on compounds of Rh, Ir, Pd, Pt or Au with oxygen or a halogen, the gap in r²SCAN+rVV10 was typically 30 to 50% narrower than HSE06's, which may itself be too wide.", "With spin–orbit coupling a gap in r²SCAN+rVV10 is usually too narrow, so it needn't be nearer the real one than the gap without."], "structure": {"origin_choice": 2, "cell": {"a": 6.723, "c": 8.588}, "sites": [["Au", "8c", 0, 0, 0], ["Cl", "8e", 0, 0.25, 0.1844]], "relaxed_in": "r²SCAN+rVV10", "starting_structure": "a calculated one from the Materials Project"}, "values": {"infrared_active_lines": 6, "strongest_line_cm-1": 319, "its_intensity_km_per_mol": 50.1, "total_intensity_km_per_mol": 69.8, "highest_polar_longitudinal_frequency_cm-1": 327, "lines": [{"frequency_cm-1": 42, "symmetry": "Eu (⊥ c)", "relative_intensity": 0, "raman_active": false, "kinetic_energy": "Au 96%"}, {"frequency_cm-1": 44, "symmetry": "A1u", "relative_intensity": null, "raman_active": false, "kinetic_energy": "Au 100%"}, {"frequency_cm-1": 48, "symmetry": "B1u", "relative_intensity": null, "raman_active": false, "kinetic_energy": "Au 100%"}, {"frequency_cm-1": 50, "symmetry": "Eu (⊥ c)", "relative_intensity": 0, "raman_active": false, "kinetic_energy": "Au 83%, Cl 17%"}, {"frequency_cm-1": 58, "symmetry": "B2u", "relative_intensity": null, "raman_active": false, "kinetic_energy": "Au 93%"}, {"frequency_cm-1": 67, "symmetry": "A2u (∥ c)", "relative_intensity": 1, "raman_active": false, "kinetic_energy": "Au 89%"}, {"frequency_cm-1": 74, "symmetry": "B2u", "relative_intensity": null, "raman_active": false, "kinetic_energy": "Au 86%"}, {"frequency_cm-1": 107, "symmetry": "Eg", "relative_intensity": null, "raman_active": true, "kinetic_energy": "Cl 100%"}, {"frequency_cm-1": 111, "symmetry": "Eu (⊥ c)", "relative_intensity": 8, "raman_active": false, "kinetic_energy": "Cl 86%"}, {"frequency_cm-1": 277, "symmetry": "B1g", "relative_intensity": null, "raman_active": true, "kinetic_energy": "Cl 100%", "motion": "stretches Au–Cl"}, {"frequency_cm-1": 286, "symmetry": "Eg", "relative_intensity": null, "raman_active": true, "kinetic_energy": "Cl 100%", "motion": "stretches Au–Cl"}, {"frequency_cm-1": 293, "symmetry": "A1g", "relative_intensity": null, "raman_active": true, "kinetic_energy": "Cl 100%", "motion": "stretches Au–Cl"}, {"frequency_cm-1": 313, "symmetry": "A2u (∥ c)", "relative_intensity": 29, "raman_active": false, "kinetic_energy": "Cl 74%, Au 26%", "motion": "stretches Au–Cl"}, {"frequency_cm-1": 319, "symmetry": "Eu (⊥ c)", "relative_intensity": 100, "raman_active": false, "kinetic_energy": "Cl 78%, Au 22%", "motion": "stretches Au–Cl"}, {"frequency_cm-1": 327, "symmetry": "B2u", "relative_intensity": null, "raman_active": false, "kinetic_energy": "Cl 78%, Au 22%", "motion": "stretches Au–Cl"}]}, "ground_state": {"method": "r²SCAN+rVV10", "program": "dft", "energy_above_hull_meV_per_atom": 9, "magnetic_order": "none"}, "notes_on_the_results": {"notes": ["By symmetry, the optical modes are A1g + B1g + 2Eg, seen in Raman spectra alone; 2A2u + 4Eu, seen in infrared spectra alone; and A1u + B1u + 3B2u, seen in neither.", "The Born charges, as means over directions and each element's atoms, are 0.75 for Au and −0.75 for Cl. A line's dipole needn't follow from the mean Born charges, since their principal values run from 0.38 to 1.46 for Au and from −1.24 to −0.33 for Cl."]}, "run_times": {"this_property": ["r²SCAN+rVV10 finite-difference Γ-point phonons with their ground state (8 atoms, 72 k-points): 18 s on 16 vCPUs (Intel Xeon).", "r²SCAN DFPT permittivity and Born charges with their ground state (8 atoms, 72 k-points, 6×6×6 k-mesh for the density and further k-points of its own for the field's response): 85 s on 4 vCPUs (AMD EPYC).", "Together these used 10 vCPU-minutes."]}}